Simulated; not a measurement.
{"formula": "CaCO3", "space_group": "P2_1", "property": "band gap", "method": {"name": "HSE06, without phonons or spin–orbit coupling, but for the values that name the coupling", "program": "dft"}, "notes": ["HSE06's band edges were sought on its k-mesh, at points where the ground state's bands lie at or near their edges, and where its own levels pointed to a narrower gap. So a place that symmetry doesn't fix is usually taken from those bands, and is only rough.", "Coordinates of k are in the reciprocal axes of the conventional cell."], "values": {"band_gap_eV": 6.95, "gap_type": "indirect", "valence_top_at": "zone-boundary point k = (0.5, 0, −0.5)", "conduction_bottom_at": "near k = (0.19, 0, 0.16)", "least_direct_gap_eV": 7.03, "least_direct_gap_at": "near k = (0.19, 0, 0.16)", "band_gap_with_spin_orbit_eV": 6.95}, "structure": {"cell": {"a": 3.941, "b": 4.959, "c": 6.351, "beta": 106.95}, "sites": [["Ca", "2a", 0.1787, 0, 0.2692], ["C", "2a", 0.24, 0.0162, 0.7542], ["O", "2a", 0.0635, 0.0739, 0.8885], ["O", "2a", 0.3273, 0.7726, 0.7289], ["O", "2a", 0.3084, 0.2076, 0.6337]], "relaxed_in": "r²SCAN", "starting_structure": "a calculated one from the Alexandria database"}, "ground_state": {"method": "r²SCAN", "program": "dft", "energy_above_hull_meV_per_atom": 15, "band_gap_eV": 5.62, "magnetic_order": "none"}, "notes_on_the_results": {"notes": ["Spin–orbit coupling doesn't change the gap in r²SCAN on this structure, and so is taken not to change HSE06's.", "The remaining notes are on the crystal's structure and ground state.", "The crystal lies 15 meV per atom above another structure of this formula, a measured one (COD 9000965) in space group R-3c."], "on_the_method": {"known_error": "In our tests on 19 crystals other than halides to which it gave over 6 eV, HSE06 missed the measured gap, mostly an edge of absorption, by 0.65 eV on average, and was usually too narrow."}}, "run_times": {"this_property": ["HSE06 single point with band energies (10 atoms, 54 k-points, bands at 8 k-points): 10 s on 16 vCPUs (Intel Xeon).", "r²SCAN+SOC single point with band energies (10 atoms, 72 k-points, with a search for the band edges over many further k-points): 23 s on 16 vCPUs (Intel Xeon).", "Together these used 8.8 vCPU-minutes.", "Of these, the runs added for a study of the band edges with spin–orbit coupling (methods run: r²SCAN+SOC) used 6.1 vCPU-minutes.", "A calculation may also rest on runs that weren't added for it."]}}